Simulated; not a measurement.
{"formula": "Sc4Mo2Ge3C3", "space_group": "C2/c", "property": "orbital make-up of the electronic states", "method": {"name": "r²SCAN, with Löwdin's projections of the states", "program": "our DFT code", "known_error": "In our tests on 61 crystals, our DFT code and VASP agreed within 0.05 eV on a centre and 1 point on a share nine times in ten, but another choice of orbitals often changes a share by 10 to 60% of itself, and typically moves a centre by 0.1 eV, or by 0.3 for an early metal's d and 0.7 for a metal's p."}, "notes": ["Our DFT code projects the states on free atoms' orbitals, made orthogonal by Löwdin's method, and our own script averages over energy, so counts and shares are approximate.", "A shell's centre is the mean energy of the middle 80% of its filled states, over all its element's atoms, and its marks are the means around their 10% and 90% points. Its count includes its share of the bonds, so a formally empty shell has one too.", "Energies are from the Fermi level, and states are counted down to −17 eV. A shell may have gaps between its marks, so its centre is a mean and needn't be a level. Weight in a distant band can pull a mark far out, and the centre too.", "Densities of states are of both spins, and are converged to about 5%, except beside narrow peaks and in dips. Those at the Fermi level are averaged over about 0.1 eV, so beside a steep edge they take in its tail.", "The rest of the states lies in shells that aren't named, such as most elements' outer s, or in no orbital, as between the atoms. Most metals' empty p shells aren't projected on, so their neighbours' counts and shares take in part of that weight.", "The d shell of Sc is wide enough to take in part of the neighbours' states, so its weight in the filled states and at the Fermi level can be too high."], "values": {"filled_shells": {"Sc 3d": {"electrons_per_atom": 1.8, "centre_eV": -2.71, "lower_mark_eV": null, "upper_mark_eV": -0.6}, "Mo 4d": {"electrons_per_atom": 5.1, "centre_eV": -3.24, "lower_mark_eV": null, "upper_mark_eV": -0.6}, "Ge 4s": {"electrons_per_atom": 1.5, "centre_eV": -8.73, "lower_mark_eV": -11.5, "upper_mark_eV": -4.6}, "Ge 4p": {"electrons_per_atom": 2.9, "centre_eV": -3.13, "lower_mark_eV": null, "upper_mark_eV": -1.2}, "C 2p": {"electrons_per_atom": 3.3, "centre_eV": -3.57, "lower_mark_eV": -5.0, "upper_mark_eV": -1.9}}, "states_at_the_fermi_level_per_eV_per_atom": 0.25, "mean_states_per_eV_per_atom_in_ranges_from_the_fermi_level": {"−1.5 to 0 eV": 0.35, "−0.3 to 0 eV": 0.26, "0 to 0.3 eV": 0.27, "0 to 1.5 eV": 0.45}, "shares_at_the_fermi_level_percent": {"Mo 4d": 36, "Sc 3d": 34, "Ge 4p": 17, "C 2p": 6, "Ge 4s": 2, "the rest": 5}, "states_at_the_fermi_level_per_eV_per_atom_of_its_element": {"Sc 3d": 0.25, "Mo 4d": 0.53, "Ge 4s": 0.016, "Ge 4p": 0.17, "C 2p": 0.063}}, "structure": {"cell": {"a": 9.669, "b": 5.626, "c": 13.593, "beta": 103.65}, "sites": [["Sc", "8f", 0.1149, 0.0757, 0.0969], ["Sc", "8f", 0.2138, 0.0888, 0.4028], ["Mo", "8f", 0.0635, 0.4117, 0.9218], ["Ge", "4e", 0, 0.8557, 0.25], ["Ge", "8f", 0.1393, 0.4481, 0.2488], ["C", "4c", 0.25, 0.25, 0], ["C", "8f", 0.0795, 0.2609, 0.4998]], "relaxed_in": "r²SCAN", "starting_structure": "a calculated one from the Open Quantum Materials Database"}, "ground_state": {"method": "r²SCAN", "program": "our DFT code", "energy_above_hull_meV_per_atom": 0, "magnetic_order": "none"}, "notes_on_the_results": {"notes": ["Part of Sc 3d lies far down, among the s bands, which pull its lower mark down to −8.0 eV, so that isn't given as a value.", "Part of Mo 4d lies far down, among the s bands, which pull its lower mark down to −7.6 eV, so that isn't given as a value.", "Part of Ge 4p lies far down, among the s bands, which pull its lower mark down to −7.2 eV, so that isn't given as a value.", "Within 1.5 eV of the Fermi level the density of states, per eV and atom and averaged over about 0.1 eV, is highest (0.57) at +0.90 eV. Within 1.5 eV of the Fermi level it is lowest (0.24) at −1.35 eV."]}, "run_times": {"this_property": ["Our DFT code, r²SCAN single point with density of states (24 atoms, 192 k-points, 980-point k-mesh for the density of states): 2.7 min on 16 vCPUs (Intel Xeon)."]}}